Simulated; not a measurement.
{"formula": "Sr2Ag12Al5", "space_group": "R-3m", "property": "Bader charges", "method": {"name": "r²SCAN, with Bader's analysis of the density", "program": "our DFT code", "known_error": "In our tests on over 100 crystals, our DFT code's and VASP's mean charges of an element differed by 0.01 e in the median, and by about 0.3 e at most, in perchlorates, where our DFT code's match a calculation with all the electrons."}, "notes": ["Sites are numbered by element in the order of the structure's list, and are given only where an element's atoms differ by 0.05 e or more.", "A Bader charge is not an oxidation state: in a salt it's usually smaller, and in an alloy it also counts how the atoms share the space.", "Our own script averages the atoms' charges, and gives any maximum of the density on a bond between two like atoms of a non-metal or metalloid to those atoms.", "Electrons between the atoms, as in an electride, count as an atom's unless the density has a maximum there."], "values": {"mean_charges_e": {"Sr": 1.42, "Ag": -0.57, "Al": 0.79}, "charges_of_unlike_sites_e": {"Ag1": -0.48, "Ag2": -0.66, "Al1": 0.41, "Al2": 1.05}, "mean_basin_volumes_Å3": {"Sr": 19.4, "Ag": 21.6, "Al": 13.4}}, "structure": {"cell": {"a": 9.49, "c": 14.047}, "sites": [["Sr", "6c", 0, 0, 0.3485], ["Ag", "18f", 0.2959, 0, 0], ["Ag", "18h", 0.1579, 0.8421, 0.1825], ["Al", "6c", 0, 0, 0.0948], ["Al", "9d", 0.5, 0, 0.5]], "relaxed_in": "r²SCAN", "starting_structure": "a calculated one from the Alexandria database"}, "ground_state": {"method": "r²SCAN", "program": "our DFT code", "energy_above_hull_meV_per_atom": 18, "magnetic_order": "none"}, "run_times": {"this_property": ["Our DFT code, r²SCAN single point with Bader charges (19 atoms, 7×7×7 k-mesh): 22 s on 16 vCPUs (AMD EPYC)."]}}